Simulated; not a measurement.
{"formula": "La6YMg2", "space_group": "Fmmm", "property": "magnetic moments under pressure", "method": {"name": "r²SCAN, from cells of slightly less and more volume with the shape and atoms relaxed, at 0 K", "program": "dft", "known_error": "In our tests of r²SCAN on three strongly magnetic metals, the net moment's fall with pressure was within 12% of the measured one in two of them, but three times too small in YFe₂, and in 29 crystals whose d ln m/d ln V was 1 or more, another meta-GGA found no magnetic order in half, and typically differed by a factor of two in the rest."}, "caution": "The crystal's structure or ground state is in some doubt; see the notes after the results.", "structure": {"cell": {"a": 5.75, "b": 12.48, "c": 17.481}, "sites": [["La", "8h", 0, 0.3367, 0], ["La", "16m", 0, 0.1511, 0.1735], ["Y", "4a", 0, 0, 0], ["Mg", "8i", 0, 0, 0.3431]], "relaxed_in": "r²SCAN", "starting_structure": "a calculated one from the Alexandria database"}, "values": {"log_moment_slope_with_log_volume": 5.17, "hydrostatic_bulk_modulus_GPa": 24.7}, "ground_state": {"method": "r²SCAN", "program": "dft", "energy_above_hull_meV_per_atom": 59, "magnetic_order": "ferrimagnetic", "kind_of_order_is_decided_in_this_method": false}, "notes_on_the_results": {"notes": ["With 2% less and more volume (steps of 0.02 in ln V), and the shape and atoms relaxed, in the same magnetic order, the pressure changes by +0.50 and −0.49 GPa, which is a bulk modulus of 24.7 GPa. Each 1% of volume changes a by 0.23%, b by 0.54% and c by 0.23%.", "The integral of the spin density's size, which is 0.34 μB per atom, changes by −9.80% when squeezed and by +10.87% when stretched, so d ln m/d ln V is 5.17. The net moment changes by +0.375 and −0.068 μB per formula unit.", "The remaining notes are on the crystal's structure and ground state.", "The magnetic order is undecided, since the lowest states are too close to rank with confidence. DFT often gives a metal weak moments that the real one lacks, so this one's may not be real."]}, "run_times": {"this_property": ["r²SCAN relaxation in a fixed cell, 8 runs (9 atoms, 324 k-points, spin-polarised): from 50 s (1 step) to 4.3 min (7 steps) on 16 vCPUs, summing to 18 min."]}}